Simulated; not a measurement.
{"formula": "LiAgS", "space_group": "Fddd", "property": "Bader charges", "method": {"name": "r²SCAN, with Bader's analysis of the density", "program": "our DFT code", "known_error": "In our tests on over 100 crystals, our DFT code's and VASP's mean charges of an element differed by 0.01 e in the median, and by about 0.3 e at most, in perchlorates, where our DFT code's match a calculation with all the electrons."}, "notes": ["A Bader charge is not an oxidation state: in a salt it's usually smaller, and in an alloy it also counts how the atoms share the space.", "Our own script averages the atoms' charges, and gives any maximum of the density on a bond between two like atoms of a non-metal or metalloid to those atoms.", "The remaining notes are on the crystal's structure and ground state.", "r²SCAN puts Cu's and Ag's filled d levels too high, so such a compound's gap is typically 0.6 to 1.1 eV too narrow, and can close."], "structure": {"origin_choice": 2, "cell": {"a": 8.347, "b": 9.308, "c": 11.625}, "sites": [["Li", "16g", 0.125, 0.125, 0.4881], ["Ag", "16c", 0, 0, 0], ["S", "16f", 0.125, 0.4192, 0.125]], "relaxed_in": "r²SCAN", "starting_structure": "a calculated one, made by putting other elements into a structure from the Materials Project or the Crystallography Open Database and relaxing it with the learned potential PET-OMat"}, "values": {"mean_charges_e": {"Li": 0.89, "Ag": 0.29, "S": -1.18}, "mean_basin_volumes_Å3": {"Li": 3.7, "Ag": 23.0, "S": 29.8}}, "ground_state": {"method": "r²SCAN", "program": "our DFT code", "energy_above_hull_meV_per_atom": 0, "magnetic_order": "none"}, "run_times": {"this_property": ["Our DFT code, r²SCAN single point with Bader charges (12 atoms, 192 k-points): 19 s on 4 vCPUs (Intel Xeon)."]}}